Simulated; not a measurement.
{"formula": "KLiO", "space_group": "Pnma", "property": "spin–orbit splittings at the band edges", "method": {"name": "r²SCAN with spin–orbit coupling", "program": "dft", "known_error": "In our tests on 11 semiconductors with no atom heavier than tellurium, r²SCAN's split-off energies were typically 5% under the measured ones (in Carrier and Wei, arXiv:cond-mat/0403409), while its gaps are usually too narrow, and its spin splittings have had only one test against measurement (Sakano et al., arXiv:1205.3005)."}, "notes": ["The bands, and so the gap, were made self-consistent with spin–orbit coupling, with no atom moved.", "The crystal has an inversion, which with time reversal keeps every level twofold, so no band's spins are split.", "Coordinates of k are in the reciprocal axes of the conventional cell.", "The remaining notes are on the crystal's structure and ground state.", "The gap in r²SCAN is typically 20 to 30% too narrow, by our tests."], "structure": {"cell": {"a": 6.255, "b": 3.433, "c": 8.334}, "sites": [["K", "4c", -0.0001, 0.25, 0.1798], ["Li", "4c", 0.3917, 0.25, 0.9972], ["O", "4c", 0.1932, 0.25, 0.5563]], "relaxed_in": "r²SCAN", "starting_structure": "a calculated one from the Open Quantum Materials Database"}, "values": {"r²SCAN_gap_without_the_coupling_eV": 3.3, "r²SCAN_gap_with_the_coupling_eV": 3.3, "valence_top_at": "near k = (0, 0.14, 0)", "conduction_bottom_at": "Γ", "valence_spin_splitting_meV": 0, "valence_spin_splitting_coefficient_α_eV_Å": 0, "conduction_spin_splitting_meV": 0, "conduction_spin_splitting_coefficient_α_eV_Å": 0}, "ground_state": {"method": "r²SCAN", "program": "dft", "energy_above_hull_meV_per_atom": 11, "magnetic_order": "none"}, "notes_on_the_results": {"notes": ["Without the coupling, neither edge is a threefold level that lies clear of the other bands, so no split-off energy is given."]}, "run_times": {"this_property": ["r²SCAN+SOC single point with band energies (12 atoms, 60 k-points, with a search for the band edges over many further k-points): 10 s on 16 vCPUs (Intel Xeon)."]}}